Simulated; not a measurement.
{"material": "amorphous Sn₅₀Si₃₀Ge₂₀ oxide", "nominal_atomic_percent": {"Ge": 6.67, "O": 66.67, "Si": 10.0, "Sn": 16.67}, "how_its_cells_were_made": "The learned potential PET-MAD-S 1.6 cooled 6 melts of about 100 atoms (starting temperature 3600 to 4100 K) at 80 to 90 K/ps, with its pressure corrected to DFT's, to 45% of their starting temperature, and then to 300 K in a few ps. VASP, in r²SCAN+rVV10 without spin, then relaxed each glass's atoms and volume at 0 K. Springs kept the hot anions from pairing. So fast a quench leaves more disorder than a real glass has, and the composition may really crystallise or unmix.", "cell": "Number 5 of 6. One cell's values scatter about the glass's.", "atoms_in_the_cell": {"Ge": 7, "O": 68, "Si": 10, "Sn": 17}, "structure": {"method": "A learned potential's quench, last relaxed in r²SCAN+rVV10 by our DFT code.", "cubic_cell_side_angstrom": 11.023, "positions_angstrom": {"Ge": [[5.87, 2.78, 4.0], [8.75, 5.55, 6.85], [3.09, 10.26, 2.3], [10.03, 9.45, 9.95], [3.99, 4.83, 2.5], [3.42, 1.18, 5.15], [5.2, 5.95, 10.75]], "O": [[5.5, 1.67, 9.55], [1.02, 8.73, 7.19], [9.27, 10.1, 7.09], [3.44, 8.19, 5.33], [1.74, 1.23, 1.61], [6.93, 1.61, 3.35], [1.38, 7.4, 1.39], [4.79, 1.08, 6.24], [3.84, 3.48, 8.69], [5.76, 10.37, 4.11], [6.89, 9.11, 1.83], [4.42, 5.31, 6.28], [8.44, 5.46, 8.84], [10.01, 1.45, 0.92], [9.96, 7.97, 9.08], [10.96, 9.84, 4.86], [3.45, 5.96, 10.04], [8.43, 10.05, 10.31], [4.19, 2.35, 4.09], [10.28, 8.17, 2.94], [5.77, 8.84, 6.24], [10.78, 3.49, 9.23], [10.63, 4.88, 2.91], [7.54, 6.84, 7.12], [4.32, 6.11, 1.35], [5.69, 5.9, 8.81], [0.82, 5.81, 9.83], [1.29, 3.57, 0.24], [5.64, 4.2, 2.79], [4.87, 7.84, 10.76], [8.44, 8.75, 4.92], [4.46, 0.28, 1.67], [2.36, 0.6, 9.51], [9.97, 4.84, 0.37], [2.74, 10.52, 6.58], [7.01, 6.55, 10.72], [5.88, 10.42, 10.58], [10.87, 10.73, 8.93], [0.04, 1.77, 4.03], [1.17, 9.88, 2.47], [8.56, 3.35, 1.96], [7.18, 8.23, 8.94], [4.02, 9.74, 8.8], [9.33, 10.61, 3.05], [1.74, 8.31, 9.58], [8.81, 1.33, 8.43], [1.12, 7.01, 4.88], [3.79, 8.69, 2.7], [8.79, 5.74, 5.02], [6.75, 10.68, 7.88], [3.03, 3.49, 2.08], [8.07, 2.66, 10.41], [2.8, 10.85, 4.07], [2.92, 5.45, 3.68], [7.38, 1.0, 0.87], [10.42, 6.16, 6.88], [5.71, 6.72, 4.06], [2.07, 2.07, 5.77], [5.43, 4.14, 10.8], [10.78, 1.35, 6.7], [3.59, 2.2, 11.01], [8.57, 3.8, 6.93], [10.69, 9.34, 0.53], [6.78, 3.86, 5.01], [8.22, 5.85, 2.26], [2.17, 6.16, 7.36], [0.24, 3.85, 5.65], [2.88, 9.73, 0.52]], "Si": [[7.2, 6.57, 8.91], [0.23, 4.46, 10.44], [9.94, 0.39, 7.67], [9.38, 4.78, 1.88], [0.49, 2.26, 5.49], [9.66, 9.32, 4.01], [2.32, 2.61, 0.98], [8.55, 2.14, 0.9], [4.64, 2.99, 9.99], [0.35, 8.57, 1.79]], "Sn": [[2.95, 6.25, 5.42], [6.43, 10.99, 2.35], [4.0, 0.09, 10.53], [6.74, 8.64, 10.95], [5.16, 8.55, 4.17], [8.92, 3.39, 8.79], [3.83, 5.34, 8.15], [4.9, 10.4, 7.17], [10.97, 0.64, 2.46], [10.81, 5.54, 4.74], [1.7, 9.22, 5.33], [0.58, 7.06, 8.32], [2.88, 7.68, 0.12], [7.24, 0.61, 9.67], [7.69, 8.96, 6.87], [7.13, 5.43, 3.83], [1.97, 10.03, 8.46]]}}, "density": {"method": "The volume that VASP's r²SCAN+rVV10 gave after the learned potential's quench.", "known_error": "It was 4% from the measured density (root mean square) in 45 oxide glasses and dense films.", "g_per_cm3": 4.83}, "thermal_conductivity": {"method": "Calculated by the harmonic theory of Allen and Feldman, in r²SCAN+rVV10 without spin, by our plane-wave PAW DFT code. That relaxed the cell's atoms again at its volume, to 0.003 eV/Å, and found its force constants by perturbation theory, at 500 eV and Γ. They were interpolated to 4×4×4 wavevectors, with the long-ranged forces of the Born charges. A mode's diffusivity sums its couplings to the others by the heat flux, and we gave that sum's delta function a Gaussian's standard deviation of 1.2 meV, which is four spacings of the lower half of the modes. The modes have Bose–Einstein statistics, and the structure is frozen at every temperature. Anharmonicity, the long free paths of sound waves, any electrons' heat and a film's interfaces are left out.", "known_error": "It usually reads low, and it failed its check on films. For about 55 bulk oxide glasses at room temperature, it gave a median 0.8 of the measured value, and 0.65 to 1.1 for eight in ten. About a quarter of those were measured as diffusivities, which we multiplied by our own heat capacities. For 19 oxide and nitride films the median was 0.8 too, but that range was 0.5 to 1.6, and it predicted the changes between one laboratory's films no better than assuming none. In–Zn and In–Ga–Zn oxides read 0.45 to 0.75, and no oxide of Hf or Zr could be checked. Other temperatures are nearly unchecked, and the cold values can be much lower still, as Si₃N₄'s was at 100 K.", "at_300_k_w_per_m_k": 0.642, "along_x_y_and_z_at_300_k_w_per_m_k": [0.641, 0.624, 0.661], "by_temperature_w_per_m_k": {"100 K": 0.373, "150 K": 0.483, "200 K": 0.555, "250 K": 0.606, "300 K": 0.642, "400 K": 0.689, "500 K": 0.716, "600 K": 0.732}}, "dielectric_response": {"method": "Perturbation theory in r²SCAN+rVV10 by our DFT code, on a shifted 2×2×2 mesh, with the ions' part from the harmonic modes at Γ. One soft mode can dominate that part in a cell.", "known_error": "These weren't themselves checked against measurements. In 356 oxide cells both constants were a median 2% above those of a method in VASP, whose static constant erred by about 25% against measured oxides. That one was 1.6 to 1.8 times too high for five of nine films with much La or Zr, and only 0.4 to 0.6 of the four highest measured constants, those of Nb₂O₅, SrTa₂O₆, LaLuO₃ and a bismuth borate.", "electronic_dielectric_constant": 3.32, "static_dielectric_constant": 9.3, "mean_born_charges_e": {"Ge": 3.57, "O": -1.86, "Si": 3.49, "Sn": 3.9}}, "run_times": ["r²SCAN+rVV10 relaxation, perturbation theory with a field and Allen–Feldman sums in our DFT code (102 atoms): 557 s on 16 vCPUs (AMD EPYC)."]}